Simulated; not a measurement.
{"formula": "NaHSO4", "space_group": "P2_1/c", "property": "Seebeck coefficient against doping and temperature", "of": {"carriers": "electrons"}, "method": {"name": "Boltzmann equation at a constant relaxation time, on r²SCAN's bands with spin–orbit coupling", "program": "The DFT code and BoltzTraP2 26.3.1", "known_error": "In our only tests with gaps over 1 eV in r²SCAN, on three oxides and TiCoSb, whose gaps reach 2.2 eV, it fell short of all 14 measured coefficients, typically by a third. Our checks add no k-points between the lines that a note describes, so a value can occasionally be off by several times what they show, above all where many bands cross near an edge, as in a supercell."}, "notes": ["Each mass is that of one parabolic band with as many electrons and the same conductivity or Seebeck coefficient.", "The values without an axis are for grains of all orientations side by side. In so low a symmetry the axes are the conductivity's principal ones, which are found anew at each doping and temperature.", "While one sign of carrier conducts, the coefficient depends on how the relaxation time changes with energy, and not on its length. The second set of values has scattering in proportion to the density of states, which in doped crystals missed measurements by more, nearly always falling short, and sometimes had the wrong sign.", "The highest power factor is sought among the dopings of 10¹⁷ to 10²¹ per cm³ that give the coefficient the carriers' own sign, and leave the Fermi level within 0.5 eV of the gap.", "Doping only moves the Fermi level in the static crystal's bands, which is crude at 10²¹ per cm³. Phonon drag and polarons are left out, and whether the crystal can be so doped or so heated isn't calculated.", "The remaining notes are on the crystal's structure and ground state.", "The gap in r²SCAN is typically 20 to 30% too narrow, by our tests."], "caution": "Some of these results are doubtful; see the notes after them.", "values": {"net_doping_per_cm3": [1e+18, 1e+19, 1e+20, 1e+21], "seebeck_coefficient_microvolt_per_K": {"300 K": [-417, -225, -75, null], "600 K": [-507, -311, -133, null], "900 K": [-560, -362, -176, null]}, "seebeck_coefficient_with_scattering_by_density_of_states_microvolt_per_K": {"300 K": [-372, -184, -51, null], "600 K": [-461, -266, -97, null], "900 K": [-512, -316, -135, null]}, "seebeck_coefficient_by_axis_microvolt_per_K": {"best conducting": {"300 K": [-417, -225, -75, null], "600 K": [-507, -311, -133, null], "900 K": [-560, -363, -177, null]}, "second": {"300 K": [-416, -224, -75, null], "600 K": [-506, -310, -133, null], "900 K": [-560, -362, -176, null]}, "third": {"300 K": [-416, -225, -74, null], "600 K": [-506, -310, -133, null], "900 K": [-559, -362, -176, null]}}, "conductivity_over_relaxation_time_1e18_per_ohm_m_s": {"300 K": [0.051, 0.5, 4.9, null], "600 K": [0.05, 0.5, 4.9, null], "900 K": [0.049, 0.49, 4.8, null]}, "conductivity_over_relaxation_time_by_axis_1e18_per_ohm_m_s": {"best conducting": {"300 K": [0.053, 0.53, 5.2, null], "600 K": [0.052, 0.52, 5.1, null], "900 K": [0.051, 0.51, 5.0, null]}, "second": {"300 K": [0.051, 0.5, 4.9, null], "600 K": [0.05, 0.49, 4.8, null], "900 K": [0.049, 0.48, 4.8, null]}, "third": {"300 K": [0.049, 0.48, 4.7, null], "600 K": [0.048, 0.47, 4.6, null], "900 K": [0.047, 0.46, 4.6, null]}}, "fermi_level_above_the_conduction_band_bottom_eV": {"300 K": [-0.06, 0.01, 0.14, null], "600 K": [-0.17, -0.05, 0.12, null], "900 K": [-0.31, -0.13, 0.09, null]}, "conductivity_mass_in_electron_masses": {"300 K": [0.56, 0.56, 0.57, null], "600 K": [0.57, 0.57, 0.58, null], "900 K": [0.58, 0.58, 0.59, null]}, "seebeck_mass_in_electron_masses": {"300 K": [0.55, 0.55, 0.56, null], "600 K": [0.55, 0.55, 0.56, null], "900 K": [0.56, 0.56, 0.56, null]}, "highest_power_factor_over_relaxation_time_1e10_W_per_m_K2_s": {"300 K": 3.1, "600 K": 8.6, "900 K": 16}, "doping_at_that_power_factor_per_cm3": {"300 K": 4e+19, "600 K": 1e+20, "900 K": 2e+20}, "seebeck_coefficient_at_that_power_factor_microvolt_per_K": {"300 K": -130, "600 K": -136, "900 K": -134}, "gap_of_these_bands_eV": 6.46}, "structure": {"cell": {"a": 5.128, "b": 7.522, "c": 9.292, "beta": 113.06}, "sites": [["Na", "4e", 0.0132, 0.0059, 0.2968], ["H", "4e", 0.3885, 0.542, 0.6256], ["S", "4e", 0.4038, 0.2244, 0.0628], ["O", "4e", 0.2291, 0.1237, 0.5607], ["O", "4e", 0.2831, 0.067, 0.1323], ["O", "4e", 0.2983, 0.7447, 0.3349], ["O", "4e", 0.3641, 0.1698, 0.9038]], "relaxed_in": "r²SCAN", "starting_structure": "a calculated one from the Materials Project"}, "ground_state": {"method": "r²SCAN", "program": "dft", "energy_above_hull_meV_per_atom": 0, "magnetic_order": "none"}, "notes_on_the_results": {"notes": ["The bands have a gap of 6.46 eV, against a gap of 6.46 eV without spin–orbit coupling.", "Within 0.3 eV of their bottom, the conduction bands have minima at Γ (one valley).", "The sums count the calculated bands' states within 1.2 eV of the band edges, with BoltzTraP2's limit on the Fermi function's argument (fd._FD_XMAX) set to 60. For the second set, our script finds the mean squared velocity at each energy in bins of 0.005 meV, on up to eight randomly shifted k-meshes.", "BoltzTraP2 interpolated the bands from 321 k-points that symmetry leaves distinct, and misses further points near the edges by about 1 meV. The crystal's lattice planes lie up to 8.5 Å apart, so each k-point near a band edge was put on a line of 16 across the zone, at right angles to those planes. As a check, the sums were repeated with lines of half as many, and with a Fourier series that is smoother from one line to the next, each time with other random shifts. That changes the given tables of Seebeck coefficients and conductivities by 3% or less, with a coefficient's size taken as at least 86 μV/K and at most 500.", "A null Seebeck coefficient at one doping is where the Fermi level would lie over 0.5 eV beyond the gap, which wasn't calculated."]}, "run_times": {"this_property": ["r²SCAN+SOC single point with band energies, 3 runs (28 atoms, 36 k-points): from 15 s (bands at 12 k-points) to 36 s (bands at 73 k-points) on 16 vCPUs (AMD EPYC), summing to 78 s.", "r²SCAN+SOC single point with band energies (28 atoms, 36 k-points, bands at 224 k-points): 2.6 min on 16 vCPUs (Intel Xeon).", "BoltzTraP2, band interpolation and Boltzmann transport, 3 runs (28 atoms, 14 bands): from 22 s (321 irreducible k-points) to 27 s (181 irreducible k-points) on 4 vCPUs (AMD EPYC), summing to 71 s.", "BoltzTraP2, band interpolation and search for valleys (28 atoms, 14 bands, 103 irreducible k-points): 2 s on 4 vCPUs (AMD EPYC).", "Together these used 68 vCPU-minutes."]}}